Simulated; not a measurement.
{"formula": "BaZn3Sn4O12", "space_group": "Im-3", "property": "point defect", "of": {"defect": "Zn on Sn's site"}, "method": {"name": "HSE06 supercell at one k-point, with the atoms held where r²SCAN left them after a search in PBEsol, and corrected for its size", "program": "VASP 6.6.1, with our DFT code for the band gap and the permittivities, and pydefect 0.10.1 for the correction"}, "notes": ["VASP then ran HSE06 on six of the defect's structures and on the perfect cell, with the atoms held. Those are the states that were stable in r²SCAN or might become so, and the hybrid hasn't tested any other charge. The valence-band top is the perfect cell's highest level, moved by r²SCAN's step from its k-point to the true top, and the gap of 3.0 eV is HSE06's by our DFT code. These values leave out spin–orbit coupling, which hardly changes the ground state's gap.", "Each charge's spin was chosen at a k-point that splits degenerate levels, and in PBEsol unless another came close there, so a higher one may be the true one. Only the nearest neighbours are listed, so longer bonds may be left out.", "The remaining notes are on the crystal's structure and ground state.", "The gap of an oxide of Zn, Cd, In or tetravalent Sn in r²SCAN is often half the real one."], "caution": "Some of these results are doubtful; see the notes after them.", "values": {"host_band_gap_eV": 2.95, "stable_charges": [2, 1, -2], "transition_levels": [{"charges": "+2/+1", "above_valence_band_eV": 0.28, "below_conduction_band_eV": 2.67}, {"charges": "+1/-2", "above_valence_band_eV": 1.01, "below_conduction_band_eV": 1.94}]}, "structure": {"cell": {"a": 7.794}, "sites": [["Ba", "2a", 0, 0, 0], ["Zn", "6b", 0, 0.5, 0.5], ["Sn", "8c", 0.25, 0.25, 0.25], ["O", "24g", 0, 0.1814, 0.3104]], "relaxed_in": "r²SCAN", "starting_structure": "a calculated one from the Alexandria database"}, "ground_state": {"method": "r²SCAN", "program": "our DFT code", "energy_above_hull_meV_per_atom": 79, "magnetic_order": "none"}, "notes_on_the_results": {"notes": ["Charges from +2 to −2 were calculated, in a supercell of 80 atoms whose images lie 11.0 Å apart. There, at one mean-value k-point, away from Γ, VASP relaxed 19 defect structures with PBEsol, and then, with r²SCAN, the best at each charge that the defect held. A relaxation stops, often at its first step in the second functional, once it is predicted to gain under 4 meV more in the first or 8 meV in the second, and that gain is counted. One that runs out of steps may have up to 50 meV left. The size correction (after Kumagai and Oba) uses a static permittivity of 22.", "As the Fermi level rises through the gap, the defect's charge goes from +2 to +1, then −2. (+2/+1) lies 0.28 eV above the valence-band top and 2.67 eV below the conduction-band bottom. (+1/−2) lies 1.01 eV above the valence-band top and 1.94 eV below the conduction-band bottom. It takes more than one electron at once (negative U), and there the charge 0 lies 0.69 eV higher and −1 lies 0.23 eV higher.", "Counting from the valence-band top, the study from r²SCAN's energies, in the same gap, has (+2/0) at 0.82 eV; (0/−1) at 1.25 eV; (−1/−2) at 1.40 eV. Not all of that study's levels are settled.", "At a charge of −2, it has 6 O at 2.12 Å, where Sn had 6 O at 2.07 Å. At a charge of +1, with one unpaired electron and 69% of the atoms' spin on two O, it has 5 O at 1.91 to 2.16 Å, where Sn had 6 O at 2.07 Å (of which 1 O is now 2.48 Å away), and lies 0.5 Å off the site, and one O atom has moved 1.4 Å off its site, and two O have formed a bond of 1.45 Å. At a charge of +2, with two unpaired electrons and 60% of the atoms' spin on three O, it has 5 O at 1.91 to 2.14 Å, where Sn had 6 O at 2.07 Å (of which 1 O is now 2.50 Å away), and lies 0.5 Å off the site, and one O atom has moved 1.4 Å off its site, and two O have formed a bond of 1.42 Å.", "At a charge of +2, HSE06 leaves a force of 2.7 eV/Å, net of any in the perfect cell, on an atom, so that state might gain up to some tenths of an eV by relaxing.", "That near the valence-band top, and at so high a charge, (+2/+1) may not lie in the gap at all, given the error of the correction for the cell's size.", "HSE06 often makes so wide a gap too narrow, by a few tenths of an eV or, in the widest, by over 2 eV, so levels may lie further from one edge or both than is given, and one just inside the true gap may be missed."], "on_the_method": {"known_error": "This sort of defect wasn't checked systematically, but donors' levels deeper than 0.1 eV were 0.3 eV from measured ones on average, and anion vacancies' 0.5 eV."}}, "run_times": {"this_property": ["Our DFT code, r²SCAN single point (20 atoms, 32 k-points): 7 s on 4 vCPUs (Intel Xeon).", "Our DFT code, HSE06 single point with band energies (20 atoms, 32 k-points, bands at 1 k-point): 53 s on 16 vCPUs (Intel Xeon).", "Our DFT code, r²SCAN single point with band energies (20 atoms, 5×5×5 k-mesh, bands at 4 k-points): 11 s on 4 vCPUs (Intel Xeon).", "Our DFT code, r²SCAN DFPT Γ-point phonons, permittivity and Born charges with their ground state (20 atoms, 4×4×4 k-mesh, further k-points of its own for the field's response): 71 s on 16 vCPUs (Intel Xeon).", "Our DFT code, r²SCAN DFPT Γ-point phonons with their ground state (20 atoms, 256 k-points): 1.7 min on 16 vCPUs (Intel Xeon).", "pydefect, finite-size charge corrections, 30 runs: 1 to 3 s each on 4 vCPUs, summing to 59 s.", "Its runs, timed or not, include those on the perfect crystal, and the semilocal search for the defect's structures."]}}